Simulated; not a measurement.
{"formula": "CaZn2Ge2", "space_group": "I4/mmm", "property": "electron–phonon coupling and superconductivity", "method": {"name": "An attempt at harmonic phonons and their coupling to the electrons by linear response in r²SCAN, without spin–orbit coupling", "program": "dft", "known_error": "In our tests, several metals that have been made had an imaginary phonon in PBEsol, and of the 48 that didn't, three had one in r²SCAN."}, "notes": ["The remaining notes are on the crystal's structure and ground state.", "A real form can lie above another if it is made at high pressure or temperature. DFT can also misrank two forms, as r²SCAN puts rutile above anatase, and hcp Co above bcc."], "caution": "The crystal's structure or ground state is in some doubt; see the notes after the results.", "structure": {"cell": {"a": 4.259, "c": 10.576}, "sites": [["Ca", "2a", 0, 0, 0], ["Zn", "4d", 0, 0.5, 0.25], ["Ge", "4e", 0, 0, 0.3827]], "relaxed_in": "r²SCAN", "starting_structure": "a measured one from the Crystallography Open Database"}, "values": {"electron_phonon_coupling_lambda": null, "superconducting_temperature_K": null}, "ground_state": {"method": "r²SCAN", "program": "dft", "energy_above_hull_meV_per_atom": 23, "magnetic_order": "none"}, "notes_on_the_results": {"notes": ["No value is given. In r²SCAN it has an imaginary harmonic phonon, of 7.5i meV at Γ. The crystal may distort, or be held by its atoms' own motion, or the functional may be wrong. Over the two modes of that frequency, Ge has 59% of the atoms' mean square displacement and Zn 41%. That displacement is 100% in the plane of a and b. Of the mean square motion between Ge and its nearest neighbours (Zn and Ge), nearly all is across the bonds.", "The remaining notes are on the crystal's structure and ground state.", "Another structure of this formula, one from Alexandria in space group P4/nmm, lies 6 meV per atom below the crystal."]}, "run_times": {"this_property": ["r²SCAN single point, 2 runs (5 atoms): 5 s (128 k-points) and 5 s (864 k-points) on 4 vCPUs (AMD EPYC).", "r²SCAN relaxation (5 atoms, 400 k-points, 2 steps): 10 s on 4 vCPUs (AMD EPYC).", "r²SCAN DFPT electron–phonon coupling with its ground state, Boltzmann resistivity and Eliashberg equations, stopped early after an imaginary phonon (5 atoms, 432 k-points, 16-point q-mesh): 61 s on 16 vCPUs (AMD EPYC).", "Together these used 18 vCPU-minutes."]}}